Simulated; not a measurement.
{"property": "capture of carriers at a defect's level", "host": "Hf₀.₅Zr₀.₅O₂ in hafnia's polar orthorhombic form, with Hf and Zr in alternate (001) planes", "formula": "HfZrO4", "space_group": "Pc", "defect": "a vacancy of Hf next to an interstitial H", "symbol": "v_Hf–H_i", "level": "(+1/0)", "series": ["Capture at the levels of v_Hf–H_i in Hf₀.₅Zr₀.₅O₂ in hafnia's polar orthorhombic form, with Hf and Zr in alternate (001) planes", "Capture at the (+1/0) level of v_Hf in Hf₀.₅Zr₀.₅O₂ in hafnia's polar orthorhombic form, with Hf and Zr in alternate (001) planes, alone and with a neighbouring defect", "Capture at the (+1/0) level of H_i in Hf₀.₅Zr₀.₅O₂ in hafnia's polar orthorhombic form, with Hf and Zr in alternate (001) planes, alone and with a neighbouring defect"], "method": "Every value is calculated by DFT, and not measured, in our plane-wave PAW DFT code. Each is under its method's name: the screened hybrid HSE06; DD-r²SCAN, which is r²SCAN with a share of 1/ε∞ = 0.205 of unscreened exact exchange; the middle-range hybrid HISS; or plain r²SCAN, whose gap is too narrow. The cell has 144 sites, on r²SCAN's lattice, with one mean-value k-point and smooth cutoffs centred on 510 eV (HSE06 and HISS) and 540 eV (DD-r²SCAN and r²SCAN). Each charge's start came from a search of many sites, shapes and spins in r²SCAN and HSE06, on an earlier build. HSE06 relaxed those starts. To find two states that a downhill path joins, one charge's structure is then given the other charge and relaxed. Each method relaxed both states at those spins, and followed each along the line through the minima, with closed shells kept unpolarised. Lower electronic states were searched for at both minima's structures, and not at the other points. The points take a looser SCF tolerance than the default, which moved a test's energy by under 0.2 meV. Where the carrier leaves its orbital on the defect, the difference of the two curves is extended as a straight line. Levels have Kumagai and Oba's correction (Phys. Rev. B 89, 195205), and count from that method's own band edges. The ions beyond the cell are added, as a second vibration that a point charge displaces, to the relaxation energies, Huang–Rhys factors, light, barriers and cross-sections. Cross-sections follow Alkauskas, Yan and Van de Walle (Phys. Rev. B 90, 075202), on each method's anharmonic curves. All take HSE06's electron–phonon coupling with the bands within 26 meV of the edge, uncorrected for the cell's charge, and a point charge's Sommerfeld factor at HSE06's harmonic mean mass. That analysis is by our own code. There is no spin–orbit coupling, dispersion term, vibrational entropy or narrowing of the gap by vibrations.", "lab_check": {"result": "This kind missed most of the marks that were set before it was compared with measurements. Only its levels passed. The figures are HSE06's, mostly for Si, Ge and GaN, and no gate oxide or silicon nitride was checked.", "levels": "Passed in HSE06 and DD-r²SCAN, and missed in the other two. 55 of 57 were found, and missed by 0.13 eV on average (10% of the gap), and by up to 0.67. DD-r²SCAN's missed by 0.13, HISS's by 0.18 and r²SCAN's by 0.28. Differences within a host missed by 0.14 eV, which is 90% of their mean size, though those over 0.2 eV had the right sign in 93% of pairs. The only three in oxides (Ga₂O₃ and ZnO) were all about 0.4 eV too shallow (34 to 71% of their depth). HSE06's gaps of GaN and AlN are 8% too narrow, and the other hybrids' 5 to 16% too wide. Oxides' gaps may be further off.", "relaxation_energies": "Missed. 20 were too large by 0.17 eV on average (53% of the measured mean), as an offset and not a factor, and the other hybrids' were larger still. In GaN about 0.07 eV of that comes from how the measured ones are defined. Changes within a host were good to 28%, and those over 0.1 eV had the right sign in 96% of pairs. Ten phonon energies were 37% too low, largely as they leave out the ions beyond the cell.", "light": "Missed. All 16 energies were too low, by 0.45 eV on average (17%; DD-r²SCAN's missed by 12% and HISS's by 11%) and by up to 1.3 in ZnO, though changes over 0.2 eV within a host all had the right sign. Ten widths in GaN were within 11% on average, but their order was unreliable.", "cross_sections": "Missed badly. 30 of 44 got a value. The 16 that release under three times their relaxation energy were off by a median factor of 10, and by up to 10⁵. The other 14 were off by a median factor of about 6,000, and by up to 10¹⁰ or more, nearly all too low, as were all 7 at attractive centres.", "barriers": "Missed. The cross-sections' own had a value for only 11, which missed by 0.02 eV on average, or as much as their size. Of the 16 classical barriers on the curves, 8 were under 0.1 eV, and the rest were 0.12 to 2.3 eV. So a high barrier or a small cross-section here doesn't show that the real capture is slow."}, "known_error": "A random sample, of 69 levels of 25 defects, was repeated in HSE06 in a cell about twice as large, at one k-point. In gaps over 2 eV the levels moved by 0.3% of the gap on average, the relaxation energies by 1.5% of their mean and the barriers by 5% of theirs. In narrower gaps those were 1.3%, 7% and 27%, the last mostly in a few cases. Cross-sections typically moved under twofold, but at worst by over 10⁵ (in Ge). By the later, fuller set of those repeats, about one in nine distances between the minima, and one in seven Huang–Rhys factors, moved by 10% or more. Searching 26 crossings in all coordinates changed their barriers by about 20% of their mean, and lowered 5 by over 0.1 eV. In a small cell, VASP's HSE06 repeated 172 sums of the two relaxation energies to 0.3% of their mean in the wider gaps, and to 0.5% in the narrower. In one more it ended in another electronic state, and was 55% higher. A barrier that rests on an extended curve is rough. Searching 61 defects again, with three times the random moves, found a lower state at 7 of their 183 stable charges (4%).", "definitions": "Q is the mass-weighted distance along the straight line from the higher charge's minimum (x = 0) to the lower's (x = 1). A charge's relaxation energy is its energy at the other's structure above its own minimum. Its phonon energy is from the cell's curvature along Q about that minimum, and its Huang–Rhys factor counts the phonons in its relaxation. A barrier on the curves is the least classical energy at which the two states meet, with the carrier at its band's edge. Tunnelling or a crossing off the line can make a real activation energy far lower, and a repulsive centre's field adds to it. Marcus's is (released − λ)²/4λ, for the mean relaxation energy λ, where the two are within twofold. A capture is inverted if it releases more than the final charge's relaxation energy. Light's energies are vertical ones, between the level and that band's edge. They're given where they lie in the gap and both charges keep the carrier on the defect, and don't show that it glows. A width is at half height, for a Gaussian. It takes one vibration along the line for all those in the cell, and so is narrower than they would give wherever soft and stiff ones both take part. A cross-section is for direct capture by many phonons alone, into one final structure, and is the coefficient over √(3kT/m), with the density-of-states mass. It leaves out capture through excited or hydrogen-like states, other vibrations, Auger capture and light, so a real one can be far larger. The carrier is taken to be in its band, though many oxides trap holes by themselves. A host's atom between the sites, with an empty site beside it, has sometimes just swung aside by about 1 Å, with its bonds whole. A small v is a vacancy.", "notes_with_values_in_HSE06_unless_they_name_another_method": ["In this host HSE06 traps a hole with no defect, about 0.35 eV from its band's edge. So a defect binds one only by as much as its level is deeper than that.", "Some of these results are doubtful; see the notes after them."], "band_gap_eV": {"HSE06": 5.62, "DD-r²SCAN": 6.33, "HISS": 6.49, "r²SCAN": 4.47}, "level_above_valence_band_eV": {"HSE06": 1.4, "DD-r²SCAN": 1.59, "HISS": 1.93, "r²SCAN": 0.51}, "distance_between_the_minima_u½Å": {"HSE06": 5.97, "DD-r²SCAN": 5.94, "HISS": 5.95, "r²SCAN": 5.98}, "longest_move_of_an_atom_Å": {"HSE06": 1.05, "DD-r²SCAN": 1.04, "HISS": 1.05, "r²SCAN": 1.05}, "part_of_each_relaxation_energy_from_ions_beyond_the_cell_eV": 0.29, "states": [{"charge": 1, "net_spin_μB": 0, "structure_in_HSE06": "One O lies between the sites, with 2 O at 1.42 Å. One H lies between the sites, with 1 O at 0.97 Å. A 3-fold site of O is empty, 1.73 Å from the O and 2.56 Å from the H. A 7-fold site of Hf is empty, 1.09 Å from the O and 1.14 Å from the H. The two empty sites are 2.04 Å apart. Those two atoms are 1.92 Å apart.", "relaxation_energy_eV": {"HSE06": 2.39, "DD-r²SCAN": 2.49, "HISS": 3.06, "r²SCAN": 1.39}, "phonon_energy_meV": {"HSE06": 85, "DD-r²SCAN": 85, "HISS": 94, "r²SCAN": 73}, "Huang_Rhys_factor": {"HSE06": 28.0, "DD-r²SCAN": 29.0, "HISS": 33.0, "r²SCAN": 18.0}}, {"charge": 0, "net_spin_μB": 1, "structure_in_HSE06": "One O lies between the sites, with 1 O at 1.31 Å and 1 Zr at 2.40 Å. One H lies between the sites, with 1 O at 0.97 Å. A 3-fold site of O is empty, 1.08 Å from the O and 2.55 Å from the H. A 7-fold site of Hf is empty, 1.60 Å from the O and 1.20 Å from the H. The two empty sites are 2.04 Å apart. Those two atoms are 2.52 Å apart.", "relaxation_energy_eV": {"HSE06": 3.98, "DD-r²SCAN": 4.17, "HISS": 4.38, "r²SCAN": 3.63}, "phonon_energy_meV": {"HSE06": 35, "DD-r²SCAN": 35, "HISS": 36, "r²SCAN": 34}, "Huang_Rhys_factor": {"HSE06": 110.0, "DD-r²SCAN": 120.0, "HISS": 120.0, "r²SCAN": 100.0}}], "electron_capture": {"reaction": "v_Hf–H_i(+1) + e⁻ → v_Hf–H_i(0)", "centre": "attractive", "energy_released_eV": {"HSE06": 4.22, "DD-r²SCAN": 4.74, "HISS": 4.57, "r²SCAN": 3.96}, "barrier_rests_on_an_extended_curve_in": "HSE06, DD-r²SCAN, HISS and r²SCAN", "barrier_on_the_curves_eV": {"HSE06": 0.0, "DD-r²SCAN": 0.01, "HISS": 0.01, "r²SCAN": 0.0}, "Marcus's_barrier_eV": {"HSE06": 0.08, "DD-r²SCAN": 0.15, "HISS": 0.05}, "emitted_light_eV": {"HSE06": 0.24, "DD-r²SCAN": 0.57, "HISS": 0.19, "r²SCAN": 0.32}, "no_cross_section": "No usable electron–phonon coupling was obtained."}, "hole_capture": {"reaction": "v_Hf–H_i(0) + h⁺ → v_Hf–H_i(+1)", "centre": "neutral", "energy_released_eV": {"HSE06": 1.4, "DD-r²SCAN": 1.59, "HISS": 1.93, "r²SCAN": 0.51}, "Marcus's_barrier_eV": {"HSE06": 0.25, "DD-r²SCAN": 0.23, "HISS": 0.22}, "absorbed_light_that_frees_the_carrier_eV": {"HSE06": 5.38, "DD-r²SCAN": 5.76, "HISS": 6.3, "r²SCAN": 4.14}, "doubts_on_the_cross_section": "The coupling was taken at a minimum beyond the stretch over which the curves follow one orbital, so it may be another orbital's.", "direct_multiphonon_cross_section_at_300_K_cm²": {"HSE06": 3.9e-23, "DD-r²SCAN": 3.9e-22, "HISS": 1.6e-23, "r²SCAN": "under 1e-24"}, "its_range_among_the_hybrids_in_decades": 1.4, "in_HSE06": {"coupling_eV_per_u½Å": 0.0048, "coupling_taken_at": "v_Hf–H_i(+1)", "Sommerfeld_factor_at_300_K": 1.0, "coefficient_at_300_K_cm³_per_s": 2.9e-16, "cross_section_cm²": {"150 K": "under 1e-24", "450 K": 8.6e-21}, "its_activation_energy_near_300_K_eV": 0.41}}, "agreement_between_methods": {"the_level_lies": {"in the gap's lower half": "HSE06, DD-r²SCAN, HISS and r²SCAN"}, "the_lower_barrier_on_the_curves_is": {"the electron's": "HSE06, DD-r²SCAN, HISS and r²SCAN"}, "the_electron's_capture_is": {"inverted": "HSE06, DD-r²SCAN, HISS and r²SCAN"}, "the_hole's_capture_is": {"not inverted": "HSE06, DD-r²SCAN, HISS and r²SCAN"}, "range_of_λ_among_the_hybrids_as_percent_of_its_mean": 16}, "atoms_in_HSE06": {"orbital_that_takes_the_carrier": "By Löwdin's projections at x = 0.44 and one k-point, which can make like atoms differ, it has 39% on O1 (mostly p), 28% on O4 (mostly p) and 16% on O3 (mostly p), and 2% on the half of the atoms that is furthest from the defect.", "bonds_and_near_distances_that_change_most_Å_from_+1_to_0": ["O1–O4 1.425 → 2.933", "Zr1–O1 3.485 → 2.404", "O3–O4 2.298 → 3.035", "O4–O7 4.024 → 4.380", "O6–O4 4.382 → 4.702", "Zr4–O4 2.253 → 2.001", "O4–Zr3 2.175 → 1.933", "O3–Hf2 2.140 → 2.277", "O3–O1 1.421 → 1.305"], "columns": "atom | place at x = 0, in Å from the defect's middle | move to x = 1, in Å | moments at x = 0 and 1, in μB | Bader charges likewise", "nearest_atoms": ["H1 | -0.47 -1.01 0.63 | 0.02 0.13 0.18 | 0.00 0.00 | 0.64 0.64", "O1 | 0.71 0.44 0.19 | -0.23 0.44 -0.93 | 0.00 0.56 | -0.12 -0.32", "O2 | -1.05 -1.55 1.18 | -0.01 0.04 0.01 | 0.00 0.00 | -1.33 -1.32", "O3 | 1.99 0.44 -0.44 | -0.24 0.13 -0.32 | 0.00 0.35 | -0.70 -0.51", "O4 | 0.91 0.52 1.59 | -0.07 -0.10 0.54 | 0.00 0.00 | -0.71 -1.29", "O5 | -1.23 3.17 -1.28 | 0.00 0.02 -0.01 | 0.00 0.00 | -1.41 -1.41", "O6 | -1.40 -1.69 -1.41 | 0.01 0.00 -0.01 | 0.00 0.01 | -1.33 -1.32", "Hf1 | -2.48 2.19 0.06 | 0.02 0.01 0.00 | 0.00 0.00 | 2.75 2.75", "Zr1 | 0.07 2.22 -2.74 | 0.02 -0.05 0.02 | 0.00 0.01 | 2.71 2.72", "O7 | 1.55 -2.07 -1.42 | 0.00 0.05 -0.01 | 0.00 0.01 | -1.34 -1.34", "O8 | 1.65 -2.03 1.35 | -0.03 0.00 -0.01 | 0.00 0.00 | -1.32 -1.33", "O9 | -3.08 0.48 -0.78 | 0.01 -0.01 0.01 | 0.00 0.00 | -1.38 -1.39", "O10 | -1.72 1.13 1.68 | -0.05 0.01 0.04 | 0.00 0.00 | -1.37 -1.37", "Zr2 | 0.07 -2.92 2.48 | -0.01 0.02 0.00 | 0.00 0.00 | 2.75 2.75", "Hf2 | 3.03 2.25 0.01 | 0.01 0.02 0.00 | 0.00 0.02 | 2.77 2.76", "Zr3 | -0.06 2.23 2.52 | 0.04 -0.12 0.01 | 0.00 0.00 | 2.75 2.72", "Zr4 | 2.66 -0.61 2.45 | -0.10 0.06 0.03 | 0.00 0.00 | 2.74 2.73"]}, "curves_in_HSE06": {"columns": "x | Q in u½Å | the cell's energy in eV above its own minimum, of v_Hf–H_i(+1) | of v_Hf–H_i(0). Brackets mark a point that the curve leaves out, as one charge's electrons are changing their state there or before it, and a dash one that wasn't obtained.", "points": ["-0.24 | -1.41 | 2.667 | (6.628)", "-0.19 | -1.12 | 1.451 | (5.407)", "-0.13 | -0.80 | 0.625 | (4.563)", "-0.10 | -0.59 | 0.307 | (4.220)", "0.00 | 0.00 | 0.000 | (3.692)", "0.11 | 0.66 | 0.210 | 2.850", "0.22 | 1.33 | 0.613 | 1.900", "0.33 | 1.99 | 1.018 | 1.287", "0.44 | 2.65 | 1.371 | 0.905", "0.56 | 3.32 | 1.659 | 0.636", "0.67 | 3.98 | 1.837 | 0.423", "0.78 | 4.64 | 1.942 | 0.218", "0.89 | 5.30 | 2.019 | 0.058", "1.00 | 5.97 | 2.102 | 0.000", "1.18 | 7.01 | 2.347 | 0.173", "1.32 | 7.87 | (2.786) | 0.655", "1.44 | 8.61 | – | 1.461", "1.56 | 9.29 | – | 2.663"]}, "host_crystal": {"primitive_cell_Å": ["0.0000 5.0511 0.0000", "-0.0077 0.0000 5.0781", "5.2654 0.0000 -0.0080"], "supercell_matrix": [[-2, 1, -1], [1, -2, -1], [-1, -2, 1]], "nearest_image_Å": 12.5, "means_over_directions_in_r²SCAN": {"optical_permittivity": 4.88, "static_permittivity": 23.6, "mean_longitudinal_optical_phonon_meV": 83}, "masses_of_one_band_and_valley_in_HSE06": {"electron": {"density_of_states": 1.8, "harmonic_mean": 1.8}, "hole": {"density_of_states": 2.5, "harmonic_mean": 1.7}}}, "notes_on_the_results": {"notes_with_values_in_HSE06_unless_they_name_another_method": ["At the other charge's structure v_Hf–H_i(+1) has a lower electronic state than the one whose values are given: by 0.81 eV in HSE06 (net spin 2 μB), 1.00 eV in DD-r²SCAN (net spin 2 μB), 1.15 eV in HISS (net spin 2 μB) and 0.51 eV in r²SCAN (net spin 2 μB).", "This v_Hf–H_i(0) lies 0.03 eV above the lowest that was found at that charge. The level between the two charges' lowest states is at 1.37 eV from the valence band's edge.", "In HSE06, DD-r²SCAN, HISS and r²SCAN the carrier changes its orbital on the defect between the minima. The curves keep to one orbital, so barriers beyond that change are less sure.", "In HSE06, DD-r²SCAN, HISS and r²SCAN an atom moves by over 0.6 Å, so one straight vibration describes the change only roughly."]}, "run_times": ["HSE06 relaxation and search for lower electronic states in our DFT code, 3 runs (144 atoms): 29 to 59 s each on one H100.", "HSE06 in our DFT code: both charges' relaxations, the points of both curves, and the searches for lower electronic states (144 atoms): 396 s on one H100.", "HSE06 relaxation of the perfect supercell, and band edges in the primitive cell, in our DFT code (144 atoms): 24 s on one H200.", "HSE06 electron–phonon couplings with the band edges in our DFT code (144 atoms): 69 s on one H100.", "DD-r²SCAN in our DFT code: both charges' relaxations, the points of both curves, and the searches for lower electronic states (144 atoms): 532 s on one H100.", "DD-r²SCAN relaxation of the perfect supercell, and band edges in the primitive cell, in our DFT code (144 atoms): 24 s on one H200.", "HISS in our DFT code: both charges' relaxations, the points of both curves, and the searches for lower electronic states (144 atoms): 511 s on one H100.", "HISS relaxation of the perfect supercell, and band edges in the primitive cell, in our DFT code (144 atoms): 34 s on one H200.", "r²SCAN in our DFT code: both charges' relaxations, the points of both curves, and the searches for lower electronic states (144 atoms): 1,536 s on 32 vCPUs (Intel Xeon 6975P-C).", "r²SCAN relaxation of the perfect supercell, and band edges in the primitive cell, in our DFT code (144 atoms): 17 s on 32 vCPUs (AMD EPYC)."]}